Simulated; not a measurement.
{"formula": "LaPd2Zn", "space_group": "Pnma", "property": "electric field gradients and quadrupole couplings", "method": {"name": "r²SCAN", "program": "our DFT code", "known_error": "In our tests on 74 crystals, 83 quadrupole couplings of various elements lay typically 10% from the measured ones, and within 25% four times in five, though small ones can be far off."}, "notes": ["The gradients are for atoms at rest. Vzz is the tensor's principal value of largest size. A coupling is the size of eQVzz/h, for the isotope's tabulated quadrupole moment Q (Stone, IAEA, INDC(NDS)-0833, 2021).", "The gradient at Pd is what is left of large parts that cancel. In our repeats of gradients over 0.3 × 10²¹ V/m² that passed our other checks, our DFT code's and VASP's sizes differed by over a quarter at 3 of 36 sites of Pd and 12 of 55 of Pt."], "caution": "Some of these results are doubtful; see the notes after them.", "values": {"sites": {"La": {"Vzz_1e21_V_per_m2": -4.72, "asymmetry": 0.97, "Vzz_axis": "at 55° to its shortest bond (to Pd)", "isotope": "139La", "quadrupole_coupling_size_MHz": 23.5, "highest_NQR_line_MHz": 4.53}, "Pd": {"Vzz_1e21_V_per_m2": -8.46, "asymmetry": 0.71, "isotope": "105Pd", "quadrupole_coupling_size_MHz": 135, "highest_NQR_line_MHz": 37.5}, "Zn": {"Vzz_1e21_V_per_m2": 6.35, "asymmetry": 0.24, "isotope": "67Zn", "quadrupole_coupling_size_MHz": 18.7, "highest_NQR_line_MHz": 5.56}}}, "structure": {"cell": {"a": 7.51, "b": 7.118, "c": 5.834}, "sites": [["La", "4c", 0.031, 0.25, 0.1446], ["Pd", "8d", 0.1772, 0.0521, 0.5874], ["Zn", "4c", 0.3812, 0.25, 0.8495]], "relaxed_in": "r²SCAN", "starting_structure": "a calculated one from the Alexandria database"}, "ground_state": {"method": "r²SCAN", "program": "our DFT code", "energy_above_hull_meV_per_atom": 15, "magnetic_order": "none"}, "notes_on_the_results": {"notes": ["At Pd and Zn, a coarser mesh of k-points may change the gradient by up to a quarter, or by 0.04 × 10²¹ V/m² where it is small.", "Where the asymmetry is near 1, Vzz's sign and axis say little.", "The remaining notes are on the crystal's structure and ground state.", "Another structure of this formula, one from Alexandria in space group R-3m, lies 6 meV per atom below the crystal."]}, "run_times": {"this_property": ["Our DFT code, r²SCAN single point with electric field gradients, 2 runs (16 atoms): 21 s (300 k-points) and 37 s (576 k-points) on 16 vCPUs (Intel Xeon)."]}}